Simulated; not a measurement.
{"formula": "BaLa2MnS5", "space_group": "I4/mcm", "property": "vacancy", "of": {"defect": "La vacancy", "charge": 0}, "method": {"name": "r²SCAN supercell, relaxed in a fixed cell", "program": "dft", "known_error": "In 25 pure metals the vacancy's energy was 0.3 eV from the measured one on average and up to 1.1 eV off, and five vacancies other than O's in compounds with a gap were 0.2 to 1.1 eV too low; no alloy or metallic compound was checked, and of magnetic compounds only two oxides, whose O vacancies were 0.3 and 0.9 eV too high."}, "notes": ["It is in an antiferromagnetic supercell of 72 atoms that repeats every 11.3 Å.", "In the compound the chemical potential of La is at most its element's, and wherever it is lower, the vacancy costs less by as much.", "Only the neutral defect was calculated, though in a crystal with a gap a charged one may cost less.", "The remaining notes are on the crystal's structure and ground state.", "r²SCAN can choose the wrong magnetic order, or give one to a crystal that really has none."], "caution": "The crystal's structure or ground state is in some doubt; see the notes after the results.", "values": {"formation_energy_with_its_atom_put_in_its_element_eV": 7.87, "the_same_with_no_atom_moved_eV": 9.01, "element_as": "double hcp La (space group P6_3/mmc)", "change_of_net_moment_muB": null}, "structure": {"cell": {"a": 8.023, "c": 13.817}, "sites": [["Ba", "4a", 0, 0, 0.25], ["La", "8h", 0.1627, 0.6627, 0], ["Mn", "4b", 0, 0.5, 0.25], ["S", "4c", 0, 0, 0], ["S", "16l", 0.1514, 0.6514, 0.3646]], "relaxed_in": "r²SCAN", "starting_structure": "a measured one from the Crystallography Open Database"}, "ground_state": {"method": "r²SCAN", "program": "dft", "energy_above_hull_meV_per_atom": 0, "magnetic_order": "antiferromagnetic"}, "notes_on_the_results": {"notes": ["Relaxing moves the nearest atoms: 8 S by 0.15 Å outwards on average.", "It has no net moment in this cell, where both spins share an odd number of electrons equally, though a lone vacancy would have at least one unpaired. The crystal's gap in r²SCAN is 1.59 eV, and the vacancy leaves 3.0 empty states about 0.3 eV above the valence band.", "A learned potential (PET-OMat) gave DFT its first guess, and found no other low minimum by pushing the atoms around this vacancy. Seven further starting structures for DFT had a new bond between two of the vacancy's anions, or one anion moved into the empty site. Those gave no clearly lower form. Also relaxed: the same site from a starting structure with bonded anions, 0.23 eV higher (its largest move is S's 1.07 Å and its shortest new contact is S–S at 2.11 Å); the same site from a starting structure with bonded anions, 0.28 eV higher (its largest move is S's 2.30 Å and its shortest new contact is S–S at 2.09 Å); the same site from a starting structure with bonded anions, 1.47 eV higher (its largest move is S's 0.74 Å and its shortest new contact is S–S at 2.18 Å). A hybrid might put the form with bonded anions lowest, since a functional without exact exchange favours holes that are spread out. HSE with 34.5% exact exchange and spin–orbit coupling puts the Te–Te pair of CdTe's Cd vacancy 0.52 eV under the tetrahedral form (Kavanagh et al., arXiv:2103.00984).", "The remaining notes are on the crystal's structure and ground state.", "Without a U, the gap in r²SCAN of a compound with moments on an open d shell can be several times too narrow."]}, "run_times": {"this_property": ["The learned potential PET-OMat, relaxations of a supercell with a vacancy (71 atoms, 1 defect position): 50 s on 16 vCPUs (AMD EPYC).", "r²SCAN relaxation in a fixed cell, 9 runs (4 k-points, spin-polarised): from 56 s (72 atoms, 5 steps) to 4.2 min (71 atoms, 25 steps) on 16 vCPUs (AMD EPYC), summing to 20 min.", "r²SCAN single point, 5 runs (71 atoms, spin-polarised): from 28 s (8 k-points) to 54 s (4 k-points) on 16 vCPUs (AMD EPYC), summing to 3.3 min.", "r²SCAN single point, 2 runs (18 atoms, spin-polarised): 17 s (16 k-points) and 23 s (32 k-points) on 4 vCPUs (AMD EPYC).", "Together these used 6.5 vCPU-hours.", "Its runs, timed or not, include those on the perfect crystal, but not any shared ones behind its element's energy."]}}